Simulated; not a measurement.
{"formula": "GaTa2F11", "space_group": "Ibam", "property": "electric field gradients and quadrupole couplings", "method": {"name": "r²SCAN", "program": "dft", "known_error": "In our tests on 74 crystals, 83 quadrupole couplings of various elements lay typically 10% from the measured ones, and within 25% four times in five, though small ones can be far off."}, "notes": ["The gradients are for atoms at rest. Vzz is the tensor's principal value of largest size. A coupling is the size of eQVzz/h, for the isotope's tabulated quadrupole moment Q (Stone, IAEA, INDC(NDS)-0833, 2021). A site's number counts its element's sites in the structure's order.", "Spin–orbit coupling is left out, which can move the gradients at and beside Ta. In our tests it moved some heavy elements' by next to nothing, and Bi's in Bi₂Se₃ by over half.", "The remaining notes are on the crystal's structure and ground state.", "The gap of a halide in r²SCAN is typically 25 to 35% too narrow, by our tests.", "With spin–orbit coupling a gap in r²SCAN is usually too narrow, so it needn't be nearer the real one than the gap without."], "values": {"sites": {"Ga": {"Vzz_1e21_V_per_m2": 0.86, "asymmetry": 0.1, "Vzz_axis": "along a", "isotope": "69Ga", "quadrupole_coupling_size_MHz": 3.55, "highest_NQR_line_MHz": 1.78}, "Ta": {"Vzz_1e21_V_per_m2": 46.9, "asymmetry": 0.56, "isotope": "181Ta", "quadrupole_coupling_size_MHz": 3594, "highest_NQR_line_MHz": 745}, "F1": {"Vzz_1e21_V_per_m2": 15.4, "asymmetry": 0.32}, "F2": {"Vzz_1e21_V_per_m2": 13.7, "asymmetry": 0.15}, "F3": {"Vzz_1e21_V_per_m2": 8.42, "asymmetry": 0.28}, "F4": {"Vzz_1e21_V_per_m2": 7.51, "asymmetry": 0.39}}}, "structure": {"cell": {"a": 7.853, "b": 10.097, "c": 11.927}, "sites": [["Ga", "4a", 0, 0, 0.25], ["Ta", "8j", 0.1143, 0.3144, 0], ["F", "4d", 0.5, 0, 0], ["F", "8j", 0.1342, 0.7103, 0], ["F", "16k", 0.0993, 0.181, 0.1115], ["F", "16k", 0.2376, 0.4038, 0.1129]], "relaxed_in": "r²SCAN", "starting_structure": "a calculated one from the Alexandria database"}, "ground_state": {"method": "r²SCAN", "program": "dft", "energy_above_hull_meV_per_atom": 58, "magnetic_order": "none"}, "notes_on_the_results": {"notes": ["By Löwdin's projections, Ga's p orbital along the axis of Vzz holds 0.13 electrons, and the two across it 0.17 each on average. These counts move charge from anions to cations, so they compare only between sites with like neighbours, and to about 0.03 electron. In our tests an imbalance of under 0.2 electron followed the gradient poorly."]}, "run_times": {"this_property": ["r²SCAN single point with electric field gradients (28 atoms, 96 k-points): 13 s on 16 vCPUs (AMD EPYC).", "r²SCAN single point (28 atoms, 96 k-points): 15 s on 16 vCPUs (AMD EPYC).", "Together these used 7.5 vCPU-minutes."]}}